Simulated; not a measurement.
{"formula": "BaZn2Hf2O7", "space_group": "I4/mmm", "property": "band gap under pressure", "method": {"name": "r²SCAN, from cells of slightly less and more volume with the shape and atoms relaxed, at 0 K", "program": "dft", "known_error": "In our tests of r²SCAN on nine mostly stiff crystals without moments, the gap's dE/d ln V was on average 1.0 eV from the measured one and its dE/dP 7 meV per GPa, though a soft crystal's error per GPa can be many times that."}, "notes": ["The slopes leave out spin–orbit coupling, which can change them.", "The remaining notes are on the crystal's structure and ground state.", "The gap in r²SCAN is typically 20 to 30% too narrow, by our tests."], "caution": "Some of these results are doubtful; see the notes after them.", "structure": {"cell": {"a": 4.169, "c": 17.58}, "sites": [["Ba", "2a", 0, 0, 0], ["Zn", "4d", 0, 0.5, 0.25], ["Hf", "4e", 0, 0, 0.3831], ["O", "2b", 0, 0, 0.5], ["O", "4e", 0, 0, 0.2627], ["O", "8g", 0, 0.5, 0.1194]], "relaxed_in": "r²SCAN", "starting_structure": "a calculated one from the Alexandria database"}, "values": {"gap_slope_with_pressure_meV_per_GPa": null, "gap_slope_with_log_volume_eV": null, "least_direct_gap_slope_with_log_volume_eV": -9.75, "hydrostatic_bulk_modulus_GPa": 162}, "ground_state": {"method": "r²SCAN", "program": "dft", "energy_above_hull_meV_per_atom": 95, "band_gap_eV": 3.56, "band_gap_with_spin_orbit_eV": 3.55, "magnetic_order": "none"}, "notes_on_the_results": {"notes": ["With 2% less and more volume (steps of 0.02 in ln V), and the shape and atoms relaxed, the pressure changes by +3.36 and −3.10 GPa, which is a bulk modulus of 162 GPa. Each 1% of volume changes a by 0.23% and c by 0.55%.", "The r²SCAN gap changes by +98 meV when squeezed and by −176 meV when stretched. Those make no single slope. The squeezed side alone gives a dE/d ln V of −4.90 eV and the stretched side −8.79, and neither counts as a result.", "The least direct gap changes by +192 meV when squeezed and by −198 meV when stretched, so its dE/d ln V is −9.75 eV and its dE/dP is 60.3 meV per GPa.", "The remaining notes are on the crystal's structure and ground state.", "The crystal's relaxation began in space group Immm with 12 atoms in the primitive cell, and ended within 0.03 Å of the higher symmetry of space group I4/mmm."]}, "run_times": {"this_property": ["r²SCAN relaxation in a fixed cell, 8 runs (12 atoms, 243 k-points): from 5 s (1 step) to 44 s (4 steps) on 16 vCPUs, summing to 2.6 min.", "r²SCAN single point with band energies, 3 runs (12 atoms, 64 k-points, bands at 61 k-points): 32 to 42 s each on 4 vCPUs (Intel Xeon), summing to 1.9 min.", "Together these used 50 vCPU-minutes."]}}